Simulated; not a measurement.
{"formula": "NiSnF4", "space_group": "P-1", "property": "orbital make-up of the electronic states", "method": {"name": "r²SCAN+U (U = 2.4 eV on Ni), with Löwdin's projections of the states", "program": "our DFT code", "known_error": "In our tests on eleven compounds of Cr to Ni, VASP's U, which acts on other orbitals than our DFT code's, gave the d states 1 to 9 points more of the valence edge, in one made the lowest empty state another band's, and moved the d states' centre up by up to 0.4 eV and the anion's p down by up to 0.6 in the five where those were compared, while another choice of orbitals often changes a share by 10 to 60% of itself."}, "notes": ["Our DFT code projects the states on free atoms' orbitals, made orthogonal by Löwdin's method, and our own script averages over energy, so counts and shares are approximate.", "A shell's centre is the mean energy of the middle 80% of its filled states, over all its element's atoms, and its marks are the means around their 10% and 90% points. Its count includes its share of the bonds, so a formally empty shell has one too.", "What a shell has below the lowest energy that is counted, as in the 2s bands of N, O and F, is left out, so its count can be short.", "Energies are from the valence-band top, and states are counted down to −12 eV, or −17 for Sn 5s. A shell may have gaps between its marks, so its centre is a mean and needn't be a level. Weight in a distant band can pull a mark far out, and the centre too.", "The U lowers the filled states of the shell that it acts on and raises the empty ones, so these figures depend on its size.", "The shares of the highest filled and the lowest empty state are means over any states that are degenerate with them. Those within 0.3 eV can differ, since a flatter band nearby can outweigh that state.", "The rest of the states lies in shells that aren't named, such as most elements' outer s, or in no orbital, as between the atoms. Most metals' empty p shells aren't projected on, so their neighbours' counts and shares take in part of that weight.", "These states are calculated without spin–orbit coupling, which would split Sn 5p.", "The remaining notes are on the crystal's structure and ground state.", "In our tests on five chlorides and bromides, the gap in r²SCAN with a U was up to 1.5 eV too narrow. We have tested no fluoride, whose gap may be several eV too narrow.", "r²SCAN+U can choose the wrong magnetic order, or give one to a crystal that really has none."], "structure": {"cell": {"a": 4.989, "b": 5.419, "c": 6.609, "alpha": 73.2, "beta": 70.74, "gamma": 89.8}, "sites": [["Ni", "1a", 0, 0, 0], ["Ni", "1e", 0.5, 0.5, 0], ["Sn", "2i", 0.2326, 0.7323, 0.57], ["F", "2i", 0.0181, 0.9698, 0.3072], ["F", "2i", 0.1855, 0.4514, 0.3014], ["F", "2i", 0.2354, 0.3476, 0.8818], ["F", "2i", 0.3484, 0.8292, 0.8785]], "relaxed_in": "r²SCAN+U (U = 2.4 eV on Ni)", "starting_structure": "a calculated one from the Alexandria database"}, "values": {"filled_shells": {"Ni 3d": {"electrons_per_atom": 8.1, "centre_eV": -2.88, "lower_mark_eV": -5.9, "upper_mark_eV": -1.5}, "Sn 5s": {"electrons_per_atom": 1.7, "centre_eV": -3.5, "lower_mark_eV": -7.6, "upper_mark_eV": -0.4}, "Sn 5p": {"electrons_per_atom": 0.8, "centre_eV": -4.05, "lower_mark_eV": -6.2, "upper_mark_eV": -0.7}, "F 2p": {"electrons_per_atom": 5.7, "centre_eV": -4.36, "lower_mark_eV": -6.4, "upper_mark_eV": -2.3}}, "shares_within_0.3_eV_of_the_valence_band_top_percent": {"Sn 5s": 54, "F 2p": 31, "Sn 5p": 9, "Ni 3d": 5, "the rest": 1}, "shares_within_0.3_eV_of_the_conduction_band_bottom_percent": {"Ni 3d": 62, "Sn 5p": 25, "F 2p": 6, "Sn 5s": 1, "the rest": 6}, "shares_of_the_highest_filled_state_percent": {"Sn 5s": 54, "F 2p": 30, "Sn 5p": 8, "Ni 3d": 7, "the rest": 2}, "shares_of_the_lowest_empty_state_percent": {"Ni 3d": 49, "Sn 5p": 37, "F 2p": 5, "Sn 5s": 1, "the rest": 9}}, "ground_state": {"method": "r²SCAN+U", "program": "our DFT code", "energy_above_hull_meV_per_atom": 20, "magnetic_order": "antiferromagnetic"}, "run_times": {"this_property": ["Our DFT code, r²SCAN+U single point with density of states (24 atoms, 75 k-points, 605-point k-mesh for the density of states, spin-polarised): 4.8 min on 16 vCPUs (AMD EPYC)."]}}